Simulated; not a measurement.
{"formula": "Ba2Sb3", "space_group": "P2_1/c", "property": "vacancy", "of": {"defect": "Ba vacancy", "charge": 0}, "method": {"name": "r²SCAN+rVV10 supercell, relaxed in a fixed cell", "program": "dft", "known_error": "In 25 pure metals the vacancy's energy was 0.3 eV from the measured one on average and up to 1.1 eV off, and five vacancies other than O's in compounds with a gap were 0.2 to 1.1 eV too low; no alloy or metallic compound was checked, and of magnetic compounds only two oxides, whose O vacancies were 0.3 and 0.9 eV too high."}, "notes": ["Only the neutral defect was calculated, though in a crystal with a gap a charged one may cost less.", "An element's sites are numbered in the order in which the structure lists them.", "The values leave out spin–orbit coupling.", "The remaining notes are on the crystal's structure and ground state.", "Without spin–orbit coupling, a narrow gap in r²SCAN+rVV10 of a compound of Sb, Te, Hg or Tl can be too wide as well as too narrow."], "structure": {"cell": {"a": 6.969, "b": 13.516, "c": 15.881, "beta": 90.25}, "sites": [["Ba", "4e", 0.024, 0.2273, 0.2387], ["Ba", "4e", 0.2478, 0.6229, 0.0077], ["Ba", "4e", 0.2514, 0.126, 0.9922], ["Ba", "4e", 0.4731, 0.5246, 0.2446], ["Sb", "4e", 0.0007, 0.0205, 0.6683], ["Sb", "4e", 0.1024, 0.5484, 0.6581], ["Sb", "4e", 0.2416, 0.1162, 0.4197], ["Sb", "4e", 0.2599, 0.6336, 0.4287], ["Sb", "4e", 0.411, 0.7056, 0.6652], ["Sb", "4e", 0.4935, 0.2295, 0.6593]], "relaxed_in": "r²SCAN+rVV10", "starting_structure": "a calculated one from the Materials Project"}, "values": {"formation_energy_with_its_atom_put_in_its_element_eV": null, "element_as": null, "change_of_net_moment_muB": null}, "ground_state": {"method": "r²SCAN+rVV10", "program": "dft", "energy_above_hull_meV_per_atom": 0, "magnetic_order": "none"}, "notes_on_the_results": {"notes": ["Its energy isn't settled. Of the 62 atoms over 5.6 Å away, it moves 1 by more than the 0.5 Å that is allowed. The largest such move is Sb's 0.68 Å, so the supercell may be too small for it, or the crystal unstable. In a supercell of 80 atoms that repeats every 13.9 Å, the calculation gave 3.99 eV for the vacancy on Ba4, against bcc Ba (space group Im-3m). A lone vacancy's energy in this crystal may be very different, so nothing here counts as a value. A learned potential (PET-OMat) gave DFT its first guess. 12 further starting structures for DFT, on three of the sites, had a new bond between two of the vacancy's anions. Those gave no clearly lower form."]}, "run_times": {"this_property": ["The learned potential PET-OMat, relaxations of a supercell with a vacancy (79 atoms, 4 defect positions): 74 s on 16 vCPUs (AMD EPYC).", "r²SCAN+rVV10 relaxation in a fixed cell, 15 runs (6 k-points): from 83 s (79 atoms, 5 steps) to 12 min (79 atoms, 15 steps) on 16 vCPUs, summing to 61 min.", "r²SCAN+rVV10 relaxation in a fixed cell, 5 runs (79 atoms, 6 k-points): from 7 s (6 steps) to 10 s (13 steps) on one H100 GPU, summing to 39 s.", "r²SCAN+rVV10 single point, 35 runs (79 atoms): from 66 s to 5.3 min (both of those: 6 k-points, spin-polarised) on 16 vCPUs, summing to 91 min.", "r²SCAN+rVV10 single point, 5 runs: from 34 s (40 atoms, 12 k-points) to 3.7 min (79 atoms, 6 k-points) on 4 vCPUs, summing to 10 min.", "r²SCAN+rVV10 single point, 6 runs (79 atoms, 6 k-points, spin-polarised): 6 to 7 s each on one H100 GPU, summing to 38 s.", "Together these used 42 vCPU-hours and 78 s of an H100.", "Its runs, timed or not, include those on the perfect crystal, but not any shared ones behind its element's energy."]}}